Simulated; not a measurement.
{"title": "Diffusion of Sb through Ni₂Al₃, by Al vacancies", "series": ["Guests in Ni₂Al₃, on the Al site", "Sb in intermetallic compounds, on a host atom's site"], "method": "Plane-wave PAW DFT in our DFT code, in a neutral periodic cell of the ideal crystal, of fixed size, at 0 K, with no zero-point energy or spin–orbit coupling. The learned potential PET-MAD-S 1.6 proposed starting structures, and gives none of the values. r²SCAN relaxed them with quicker settings: a 2×2×2 k-mesh, a smearing of 0.2 eV, coarser grids, larger cores for a host's late metals, and plane waves that fade out around 390 eV. r²SCAN's energies are single points at those structures, on a 6×6×6 mesh (interpolated from a coarser one) with that cutoff at 510 eV and a search for lower electronic and magnetic states, and are extrapolated from a smearing of 0.1 eV to none. PBEsol, RPBE and optB86b-vdW gave single points on the coarse mesh, with spin only where r²SCAN has moments and with those structures stretched to each one's own lattice, and take r²SCAN's correction for the mesh.", "search": "The potential found 21 forms and tried 75 paths between them. r²SCAN then made 17 relaxations, screened the saddles that could matter by single points, and made 7 climbing-image elastic bands, from bent starts. No saddle's vibrations were calculated. The search allows one vacancy, within 5.2 Å of the guest, and at most one host atom on a wrong site, so it leaves out clusters of vacancies. This is diffusion through the perfect lattice, while in a real film grain boundaries are often much faster.", "definitions": "The migration barrier is the highest saddle of the lowest path found on which the guest can travel without end, over the defect's lowest form. The pair has to travel as a whole, so the vacancy must also get round the guest, or leave it and come back. A binding energy is positive where the two attract. The activation energies are the highest saddle over the lone guest on its site, with and without the cost of making the vacancy, and hold at low temperature while few guests are paired. But where a vacancy costs less than the binding energy, most guests on these sites are paired in equilibrium, so the one with equilibrium vacancies counts from the pair, and equals the migration barrier. Clusters aren't allowed for. A guest that prefers another sort of site has to pay that difference too. A removed host atom goes to a reservoir at either of two limits. Each is where the host meets that pure element (face-centred cubic Ni; face-centred cubic Al) or, if that comes first, where the other element's vacancies cost nothing. Each method has its own limits, which are named as in r²SCAN. These are outer bounds, which ignore antisites, the host's other compounds and any that the guest would form. A relaxation volume is by how much the defect would swell the crystal at a fixed shape (which the bulk modulus also assumes), and directions are on the conventional cell's three axes.", "known_errors": "Against measurements, the main method's activation energies with equilibrium vacancies, taken at a pure element's chemical potential or midway between the two and not at these records' narrower limits, were 51% off on average (2.25 eV, and at worst 101% too high, for Mo in MoSi₂) for 10 cases in TiC, ZrC, NbC, NiAl, MoSi₂, TiSi₂, CoSi₂ and TiN, and 9 were too high. That misses our mark for the values. The other functionals erred alike. The cell's size and the search's limits explain a part. The rest, which wasn't tested, is probably that real samples are off stoichiometry, and diffuse by clusters of defects or along boundaries. So diffusion in a real film may be many decades faster. The barrier wasn't checked apart from the other terms. In tests, a final mesh 1.6 times as dense moved 9 barriers by 0.01 eV on average (0.4% of their size, and 0.03 eV at most), and 21 vacancies' formation energies by 0.03 eV on average (1.4% of their size, and 0.13 eV at most). Cells of twice the size moved 14 barriers by 0.09 eV on average (3.0% of their size, and 0.39 eV at most), and 12 vacancies' formation energies by 0.07 eV on average (2.3% of their size, and 0.29 eV at most). VASP in our DFT code's place moved 7 barriers by 0.01 eV on average (0.3% of their size, and 0.02 eV at most), and 4 vacancies' formation energies by 0.01 eV on average (0.3% of their size, and 0.02 eV at most). The search can miss a lower path or form. Of 53 routes that a test searched again, twice as hard and with other potentials, 4 ended with a saddle or a resting form over 0.1 eV lower, and 2 with one that much higher, by up to 23% of the barrier. Binding energies are less sure in proportion. The denser mesh moved 7 of them by 0.03 eV on average (9% of their size, and 0.06 eV at most), and the larger cells moved 10 by 0.04 eV (10%, and 0.14 eV at most).", "doubts": ["Some of these results are doubtful; see the notes after them."], "host": {"name": "Ni₂Al₃", "structure": "Ni₂Al₃ type", "space_group": "P-3m1 (164)", "r²SCAN lattice constants, Å": [4.005, 4.005, 4.869], "r²SCAN bulk modulus, GPa": 145, "supercell": "90 sites, at least 11.96 Å from their images", "formation energy, eV per atom": {"r²SCAN": -0.64, "PBEsol": -0.62, "RPBE": -0.6, "optB86b-vdW": -0.62}, "r²SCAN mean Bader charges, e": {"Ni": -2.75, "Al": 1.83}, "r²SCAN chemical potentials, in eV from the pure elements'": {"Ni-rich": {"Ni": 0.0, "Al": -1.06}, "Al-rich": {"Ni": -1.6, "Al": 0.0}}}, "values": {"migration barrier, eV": {"r²SCAN": 1.41, "PBEsol": 1.35, "RPBE": 1.27, "optB86b-vdW": 1.32}, "vacancy's formation energy, eV": {"against pure Al": {"r²SCAN": 3.22, "PBEsol": 3.15, "RPBE": 2.77, "optB86b-vdW": 2.96}, "Ni-rich": {"r²SCAN": 2.15, "PBEsol": 2.12, "RPBE": 1.78, "optB86b-vdW": 1.93}, "Al-rich": {"r²SCAN": 3.22, "PBEsol": 3.15, "RPBE": 2.77, "optB86b-vdW": 2.96}}, "activation energy with equilibrium vacancies, eV": {"Ni-rich": {"r²SCAN": 2.81, "PBEsol": 2.58, "RPBE": 2.35, "optB86b-vdW": 2.41}, "Al-rich": {"r²SCAN": 3.87, "PBEsol": 3.62, "RPBE": 3.34, "optB86b-vdW": 3.44}}, "binding energy of the lowest pair, eV": {"r²SCAN": 0.75, "PBEsol": 0.89, "RPBE": 0.7, "optB86b-vdW": 0.84}, "activation energy at a fixed concentration of vacancies, eV": {"r²SCAN": 0.65, "PBEsol": 0.46, "RPBE": 0.57, "optB86b-vdW": 0.48}, "the path's highest hop that moves the guest": {"in which": "the guest moves 2.22 Å", "its top over the lowest pair, eV": {"r²SCAN": 1.2, "PBEsol": 1.14, "RPBE": 1.01, "optB86b-vdW": 1.08}}, "directions": "That barrier is for travel within the (0 0 1) plane or any equivalent. A vacancy that goes further than 5.2 Å from the guest wasn't tried, and might open more directions at that barrier.", "migration barrier in all three dimensions (an upper bound), eV": {"r²SCAN": 1.94, "PBEsol": 1.92, "RPBE": 1.76, "optB86b-vdW": 1.86}, "agreement": "r²SCAN, PBEsol, RPBE and optB86b-vdW put the migration barrier from 1.27 to 1.41 eV, a spread of 10% of r²SCAN's value."}, "rates": {"about": "Each is log₁₀ of a rate in s⁻¹, as ν exp(−E/kT) with that functional's energy. ν is 4.7 THz, the frequency in a sine-shaped well of the limiting hop's r²SCAN height, length and mass. That leaves out the entropy and the number of equivalent hops, which can add two or more decades, and an error of 0.1 eV is 0.75 decades at 400 °C.", "one pair's passages over the highest saddle": {"100 °C": {"r²SCAN": -6.3, "PBEsol": -5.6, "RPBE": -4.5, "optB86b-vdW": -5.2}, "400 °C": {"r²SCAN": 2.1, "PBEsol": 2.6, "RPBE": 3.2, "optB86b-vdW": 2.8}, "800 °C": {"r²SCAN": 6.1, "PBEsol": 6.3, "RPBE": 6.7, "optB86b-vdW": 6.5}}}, "the lowest form, in r²SCAN": {"form": "The guest is on a site of Al, 0.27 Å from its centre. Empty or shared site: Ni (2.2 Å from the guest). An atom of Ni (2.5 Å from the guest) stands on a site of Al.", "guest's nearest atoms' distances, Å": {"Ni": [2.54, 2.54, 2.65, 2.65, 2.65], "Al": [2.84, 2.84, 3.06, 3.06, 3.19]}, "guest's Bader charge, e": -0.32, "guest's Bader volume, Å³": 25.1, "guest's moment, μB": 0.0, "relaxation volume, Å³": -2.3, "atoms around the guest (x y z from it, Å)": "Ni -1.88 1.09 -1.31; Ni -1.93 1.11 1.23; Ni 0.11 -2.36 -1.21; Ni 2.10 1.08 -1.21; Ni 0.13 -0.08 -2.65; Al 0.13 -2.56 1.22; Al 2.29 1.17 1.22; Al -1.91 -1.24 -2.05; Al 0.12 2.27 -2.05; Al 2.15 -1.24 -2.00"}, "the highest saddle, in r²SCAN": {"on a hop in which": "an atom of Al moves 2.36 Å", "that atom's nearest atoms' distances, Å": {"Ni": [2.24, 2.24]}, "guest's nearest atoms' distances, Å": {"Ni": [2.45, 2.51, 2.54, 2.55, 2.56], "Al": [2.82, 2.83, 2.86, 2.99, 3.01, 3.02]}, "guest's Bader charge, e": -0.34, "guest's Bader volume, Å³": 22.8, "guest's moment, μB": 0.0, "relaxation volume, Å³": 3.8, "atoms around the guest (x y z from it, Å)": "Ni 0.02 -0.01 2.45; Ni -1.94 1.16 -1.09; Ni 0.02 -0.01 -2.54; Ni 0.01 -2.32 -1.07; Ni 2.02 1.15 -1.06; Al 2.13 1.20 1.41; Al 0.00 -2.45 1.40; Al -2.21 1.18 1.36; Al -2.04 -1.18 -1.85; Al 0.02 2.34 -1.89; Al 2.05 -1.19 -1.86"}, "path": {"about": "Energies here are r²SCAN's with the quicker settings, over form A, which is the lowest with the final ones. These hops can be repeated without end, and each round advances the guest by 2.0 Å along [1 0 0] on average.", "forms": {"A": {"energy, eV": 0.0, "form": "The guest is on a site of Al, 0.27 Å from its centre. Empty or shared site: Ni (2.2 Å from the guest). An atom of Ni (2.5 Å from the guest) stands on a site of Al."}, "B": {"energy, eV": 0.17, "form": "The guest is on a site of Al, 0.26 Å from its centre. Empty site: Al (2.5 Å from the guest)."}, "C": {"energy, eV": 0.74, "form": "The guest is on a site of Al, 0.07 Å from its centre. Empty site: Al (4.0 Å from the guest)."}, "D": {"energy, eV": 0.8, "form": "The guest is on a site of Al, 0.06 Å from its centre. Empty site: Al (4.8 Å from the guest)."}}, "hops": [{"from": "B", "to": "C", "in which": "an atom of Al moves 2.36 Å", "top, eV": 1.14}, {"from": "C", "to": "D", "in which": "an atom of Al moves 2.36 Å", "top, eV": 1.42}, {"from": "D", "to": "C", "in which": "an atom of Al moves 2.36 Å", "top, eV": 1.42}, {"from": "C", "to": "B", "in which": "an atom of Al moves 2.36 Å", "top, eV": 1.14}, {"from": "B", "to": "B", "in which": "the guest moves 2.22 Å", "top, eV": 1.2}]}, "notes_on_the_results": {"doubts": ["A host atom's hop limits the path, and atoms can take wrong sites well under its top. Cycles with two host atoms on wrong sites weren't tried, so the barrier is an upper bound.", "The host's atoms are arranged otherwise in the lowest pair than round the lone vacancy. The other methods take r²SCAN's choice for each, which may itself make their binding energies differ."]}, "run_times": ["r²SCAN relaxation of the perfect supercell, in our DFT code (90 atoms): 26 s on 16 vCPUs (AMD EPYC).", "r²SCAN single points at the full cutoff, on the fine mesh with a search for lower electronic states, and on the coarse mesh, in our DFT code, 10 runs (89 to 90 atoms): 24 to 34 s each on one H100.", "single points in PBEsol, RPBE, optB86b-vdW, in our DFT code, 4 runs (89 to 90 atoms): 9 to 45 s each on one H100.", "relaxations of a reference crystal or molecule in each functional, in our DFT code, 8 runs (1 to 6 atoms): 6 to 54 s each on 8 vCPUs (AMD EPYC, Intel Xeon).", "a search for forms and paths with the learned potential PET-MAD-S 1.6, which only proposes structures (89 atoms): 487 s on 8 vCPUs (Intel Xeon).", "a stretch of the search for the lowest path, which is many r²SCAN relaxations and elastic bands, in our DFT code (89 atoms): 154 s on one H100.", "a search for single sites' forms with the learned potential PET-MAD-S 1.6, which only proposes structures, 2 runs (89 to 90 atoms): 100 to 449 s each on 4 vCPUs (AMD EPYC).", "r²SCAN relaxations of one site, in our DFT code, 2 runs (89 to 90 atoms): 74 to 208 s each on 8 vCPUs (AMD EPYC, AMD EPYC 9755)."]}